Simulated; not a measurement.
{"formula": "SrV4O9", "space_group": "P4/n", "property": "core-level binding energy in X-ray photoemission", "of": {"line": "Sr 3d5/2"}, "method": {"name": "r²SCAN+U (U = 1 eV on V) without the valence electrons' spin–orbit coupling, with a core electron taken out of one atom in a supercell of 56 atoms, and the valence electrons relaxed (ΔSCF)", "program": "dft", "known_error": "We have set no line with a U against a measurement. Without one, r²SCAN's own energies in crystals with a gap were usually too high, by up to 1.3 eV for a 1s line and 3.8 for others."}, "notes": ["The spins were started in the crystal's antiferromagnetic order.", "Counted from the valence band's top, an energy tells as much of that top as of the atom's charge, and a spectrum that is counted from the Fermi level would lie higher.", "The energies are the calculation's own, with no measured line to set their scale. In the supercell, the DFT code's search for a lower state of the electrons was off. Satellites, vibrations and surfaces are left out.", "The remaining notes are on the crystal's structure and ground state.", "r²SCAN+U can choose the wrong magnetic order, or give one to a crystal that really has none.", "A U can give moments to a compound with one d electron that really has none, as it does the metal SrVO₃, and VO₂, whose ions really pair."], "structure": {"origin_choice": 2, "cell": {"a": 8.353, "c": 5.32}, "sites": [["Sr", "2c", 0.25, 0.25, 0.3542], ["V", "8g", 0.0374, 0.6588, 0.1208], ["O", "2a", 0.25, 0.75, 0], ["O", "8g", 0.0069, 0.6736, 0.4181], ["O", "8g", 0.042, 0.1426, 0.031]], "relaxed_in": "r²SCAN+U (U = 1 eV on V)", "starting_structure": "a measured one from the Crystallography Open Database"}, "values": {"binding_energy_from_the_valence_band_top_eV": 132.67, "counted_from": "the valence band's top"}, "ground_state": {"method": "r²SCAN+U", "program": "dft", "energy_above_hull_meV_per_atom": 17, "magnetic_order": "antiferromagnetic"}, "notes_on_the_results": {"notes": ["The same calculation in plain r²SCAN gives 133.23 eV.", "The hole leaves the supercell charged. The DFT code adds 0.57 eV for its periodic images, with the electrons' permittivity of 3.9 to 4.1 that it gives in PBEsol+U."]}, "run_times": {"this_property": ["r²SCAN+U single point (28 atoms, 16 k-points, spin-polarised): 91 s on 4 vCPUs (Intel Xeon).", "PBEsol+U DFPT permittivity and Born charges with their ground state (28 atoms, 54 k-points, 96-point k-mesh for the field's response in a reduced basis, spin-polarised): 9.0 min on 16 vCPUs (AMD EPYC).", "pydefect, image-charge correction: 1 s on 4 vCPUs (AMD EPYC).", "r²SCAN+U ΔSCF core-level binding energy from a ground state and a core-hole run (56 atoms, 2×2×2 k-mesh, spin-polarised): 50 s on 16 vCPUs (AMD EPYC).", "r²SCAN single point (28 atoms, 16 k-points, spin-polarised): 90 s on 4 vCPUs (Intel Xeon).", "r²SCAN ΔSCF core-level binding energy from a ground state and a core-hole run (56 atoms, 2×2×2 k-mesh, spin-polarised): 47 s on 16 vCPUs (AMD EPYC).", "Together these used 3.0 vCPU-hours."]}}